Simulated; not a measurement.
{"formula": "BaSnF4", "space_group": "Cmcm", "property": "electric field gradients and quadrupole couplings", "method": {"name": "r²SCAN", "program": "dft", "known_error": "In our tests on 74 crystals, 83 quadrupole couplings of various elements lay typically 10% from the measured ones, and within 25% four times in five, though small ones can be far off."}, "notes": ["The gradients are for atoms at rest. Vzz is the tensor's principal value of largest size. A coupling is the size of eQVzz/h, for the isotope's tabulated quadrupole moment Q (Stone, IAEA, INDC(NDS)-0833, 2021). A site's number counts its element's sites in the structure's order.", "Spin–orbit coupling is left out, which can move the gradients at and beside Sn. In our tests it moved some heavy elements' by next to nothing, and Bi's in Bi₂Se₃ by over half.", "The remaining notes are on the crystal's structure and ground state.", "The gap of a halide in r²SCAN is typically 25 to 35% too narrow, by our tests."], "caution": "The crystal's structure or ground state is in some doubt; see the notes after the results.", "structure": {"cell": {"a": 4.278, "b": 14.616, "c": 7.99}, "sites": [["Ba", "4c", 0, 0.2075, 0.25], ["Sn", "4c", 0, 0.9316, 0.25], ["F", "4c", 0, 0.3901, 0.25], ["F", "4c", 0, 0.6204, 0.25], ["F", "8f", 0, 0.1772, 0.5821]], "relaxed_in": "r²SCAN", "starting_structure": "a calculated one from the Alexandria database"}, "values": {"sites": {"Ba": {"Vzz_1e21_V_per_m2": -8.73, "asymmetry": 0.34, "Vzz_axis": "along a", "isotope": "137Ba", "quadrupole_coupling_size_MHz": 49.8, "highest_NQR_line_MHz": 25.4}, "Sn": {"Vzz_1e21_V_per_m2": -25.9, "asymmetry": 0.16}, "F1": {"Vzz_1e21_V_per_m2": 7.6, "asymmetry": 0.12}, "F2": {"Vzz_1e21_V_per_m2": -0.38, "asymmetry": 0.02}, "F3": {"Vzz_1e21_V_per_m2": 7.51, "asymmetry": 0.22}}}, "ground_state": {"method": "r²SCAN", "program": "dft", "energy_above_hull_meV_per_atom": 93, "magnetic_order": "none"}, "notes_on_the_results": {"notes": ["The remaining notes are on the crystal's structure and ground state.", "The crystal's relaxation began in space group P2_1/m with 12 atoms in the primitive cell, and ended within 0.03 Å of the higher symmetry of space group Cmcm.", "The crystal lies 93 meV per atom above another structure of this formula, one from the Materials Project in space group P4/nmm."]}, "run_times": {"this_property": ["r²SCAN single point with electric field gradients (12 atoms, 162 k-points): 28 s on 4 vCPUs (Intel Xeon)."]}}